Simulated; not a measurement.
{"formula": "ZrNbSe4", "space_group": "P2/m", "property": "optical response and colour of a metal", "method": {"name": "r²SCAN+rVV10", "program": "dft", "known_error": "In our tests on 21 metals, its reflectance near 633 nm missed the measured one by 4 percentage points in the median, but by 19 to 28 in copper, TiN and AuAl₂, and in an earlier test by 38 in VN."}, "notes": ["The spectrum is that of independent particles, without local fields or spin–orbit coupling. The free electrons' damping isn't calculated, but taken as 0.1 eV. The transitions between bands are smeared by 0.1 eV, and their lifetimes, which would smooth peaks and dips, are left out.", "A reflectance is a flat surface's at normal incidence, and the colour is that of its mirror reflection in daylight. They and ε are means over polarisations. The film is free-standing and has that mean ε, and the sunlight is AM1.5G. The sphere is far smaller than the wavelength, and a value for a range is a mean over photon energy. The dip is the lowest clear local minimum from 390 to 750 nm, and its place is only rough.", "Local fields would change ε most for light polarised perpendicular to its layers.", "The lowest plasmon is taken as the first energy at which ε₁ rises through zero with an ε₂ under 2, or under 5 if that zero is sharp. The strongest peak of energy loss can lie far higher. Over 8 eV ε₁ often grazes zero, so the plasmon can be many eV wide, and another zero could have counted. Its energy hasn't been tested against measurement."], "structure": {"cell": {"a": 6.306, "b": 3.622, "c": 6.208, "beta": 89.84}, "sites": [["Zr", "1a", 0, 0, 0], ["Nb", "1e", 0.5, 0.5, 0], ["Se", "2m", 0.3409, 0, 0.7416], ["Se", "2n", 0.1747, 0.5, 0.2619]], "relaxed_in": "r²SCAN+rVV10", "starting_structure": "a calculated one, made by putting other elements into a structure from the Materials Project or the Crystallography Open Database and relaxing it with the learned potential PET-OMat"}, "values": {"unscreened_plasma_energy_of_free_electrons_eV": 3.2, "least_unscreened_plasma_energy_over_polarisations_eV": 1.15, "polarisation_of_plasmon_and_onset": "in the direction in which the crystal conducts best", "lowest_plasmon_eV": 19.71, "interband_onset_eV": null, "reflectance_percent": {"450 nm": 24, "550 nm": 34, "633 nm": 39, "650 nm": 41}, "permittivity_at_633_nm": {"ε1": 1.9, "ε2": 8.1}, "dip_in_reflectance": {"wavelength_nm": 430, "reflectance_percent": 23}, "interband_ε2": {"0.5 eV": 3.5, "0.75 eV": 7.7, "1 eV": 9.8, "1.25 eV": 11, "1.5 eV": 12, "2 eV": 7.5, "3 eV": 4.0, "5 eV": 9.7}, "colour_CIELAB": {"L*": 65, "a*": -1, "b*": 13, "C*": 13}, "sunlight_absorbed_by_an_opaque_piece_percent": 62, "daylight_through_a_10_nm_film_percent": 51, "width_of_hyperbolic_range_eV": 0.35, "absorption_of_a_small_sphere_in_water_um2_per_um3": {"400 to 700 nm": 18, "700 to 1350 nm": 7.0}, "mean_interband_ε2_from_800_to_2500_nm": 9.1}, "ground_state": {"method": "r²SCAN+rVV10", "program": "dft", "energy_above_hull_meV_per_atom": 59, "magnetic_order": "none"}, "notes_on_the_results": {"notes": ["The free electrons' plasma energy is 3.20 eV (4.0 along b, 3.6 along a and 1.2 along c). The plasmon is given for light polarised in the direction in which the crystal conducts best. That polarisation's ε₁ first rises through zero at 1.00 eV, but with an ε₂ of 12 that is too damped to count as a plasmon. The lowest zero that is sharp, or has little loss, is the plasmon at 19.71 eV.", "Up to 8 eV, the mean ε₂ of the transitions between bands has local peaks of 12 at 1.5 eV and 11 at 5.5 eV. For light polarised in the direction in which the crystal conducts best, the ε₂ of the transitions between bands is already over 1 at 0.3 eV, the lowest energy that is looked at, so no onset is given. A clear window, in which it stays under 1 just above the plasmon, is looked for only where the plasmon lies under 5 eV.", "At 633 nm, by axis, ε is −3.1 + 9.7i along a, 0.72 + 9.5i along b and 8.1 + 5.1i along c. Depending on the polarisation, the reflectance runs from 28 to 50%, a contrast of 22 points.", "Between 0.5 and 5 eV, a small sphere of it in water absorbs with its most prominent peak at 2.60 eV, where its cross-section for each volume is 22 μm² per μm³ and ε is 0.72 + 6.5i for the polarisation that absorbs most. By 5 eV that cross-section has risen further, to 36. The sphere's plasmon needs ε₁ near −3.5 and a small ε₂.", "From 0.39 eV to 0.74 eV the crystal is hyperbolic: ε₁ is negative for one polarisation and positive for another, and in both larger in size than ε₂. The loss matters least at 0.48 eV, where ε is −54 + 20i along b and 7.0 + 2.2i along c. Its lower end is set by the positive ε₁, and just beyond it ε is 3.5 + 3.6i along c. Its upper end is set by the negative ε₁, and just beyond it ε is −11 + 11i along b."]}, "run_times": {"this_property": ["r²SCAN+rVV10 single point with independent-particle optics (6 atoms, 400 k-points, 200-point k-mesh for the optics, 97 bands, k·p interpolation between the k-points): 83 s on 4 vCPUs (Intel Xeon)."]}}